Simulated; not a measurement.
{"molecule": "SnCl3(NSi2H6)", "what": "The cross section and rate for the ionisation of trichloro(disilylamido)tin by electrons, with its polarisability, in the gas", "formula": "H6Cl3NSi2Sn", "ligands": {"NSi2H6": "disilylamido"}, "about": "Each species is calculated as one molecule in vacuum, in its lowest form found. Molecules are chosen to fill series, and some have never been made.", "series": ["The ions of MCl3(NSi2H6), in the gas", "The ions of SnCl3X, in the gas"], "method": {"structure": "The lowest form found of the neutral, a singlet, from starts that the learned potential OrbMol-v2 proposed. It was relaxed in ωB97X-D3(BJ), in PySCF.", "cross_section": "The binary-encounter-Bethe (BEB) model of Kim and Rudd (Phys. Rev. A 50, 3954), a formula with no fitted constant, on the binding and kinetic energies of Hartree–Fock orbitals from PySCF 2.15.1. Those are in def2-TZVP. The level with the largest share (97%) of the orbital that ωB97X-D3(BJ)'s ion lacks is moved to ωB97M-V's vertical ionisation energy, as is any that lies above that, and the others keep Hartree–Fock's energies, which are often too deep. The rates depend strongly on those levels, so they're rougher than the peak. It's the total over all the ions that a collision gives, but leaves out excitation followed by autoionisation. Orbitals of like energies are listed together. Atoms beyond Ne have that basis uncontracted, and SBKJC core potentials, after Huo and Kim (Chem. Phys. Lett. 319, 576). Ionisation from those cores is left out.", "on_G₀W₀'s_levels": "The same sum, on ωB97X-D3(BJ)'s orbitals in that basis, with their binding energies from PySCF's G₀W₀ (density-fitted, by analytic continuation), and with no level moved. Each estimates a band of the photoelectron spectrum, without spin–orbit coupling, though beyond about 20 eV a real band often breaks up into satellites. Levels that DFT puts deeper than 40 eV only keep DFT's energies, and are marked so. A level's make-up is Löwdin's, in the free atoms' orbitals.", "dipole_and_polarisability": "ωB97M-V without its VV10 term, in PySCF, with all electrons in x2c-TZVPPall and diffuse functions. The polarisability is the electronic part alone, from the dipole in small static fields."}, "checks_against_measurements": ["On 13 measured peak cross sections of main-group molecules (etchants, CO2 and halides of Si, Ga, Ge and Sn), BEB on Hartree–Fock's levels is off by a mean of 1.54 Å² (20.6%), and it misses the limits that were set beforehand (20% in values, 50% in their differences, and 85% of those with the right sign). Its mean signed error is -9.8%, and its largest is 3.71 Å². Its differences between related molecules are 38% off, and 10 of the 11 that are clearly not zero have the right sign. On those 13, BEB on G₀W₀'s levels is off by 22.7%, and misses the limits too. On 7 more (alcohols, oxides of nitrogen and C2H2), which are too few to judge, the two are off by 12.5% and 20.6%, or 16.1% and 19.5% with a rough value for SiMe4.", "The rates, and the cross sections away from the peak, aren't checked.", "On 240 measured photoelectron bands up to 20 eV, of 50 small closed-shell molecules with no metal (matched in order), G₀W₀ is off by a mean of 0.24 eV (1.6%) and at most 1.0 eV, which passes the limit of 3% that was set beforehand. On 58 measured first bands of closed shells, many with heavy atoms, G₀W₀ is off by a mean of 0.15 eV (1.3%) and at most 0.5 eV, which passes the limit of 3% that was set beforehand. Radicals' aren't checked.", "On 16 measured polarisabilities (of hydrides, halides, three metallocenes and OsO4), ωB97M-V is off by a mean of 0.31 Å³ (3.6%), which passes the limit of 6% that was set beforehand, as do its trends. It had no case like this one, so this counts as unchecked."], "vertical_ionisation_energy_eV": {"ωB97M-V": 10.06, "PBE0-D3(BJ)": 9.8, "r²SCAN-D4": 9.64, "B2GP-PLYP-D3(BJ)": 10.1, "CCSD(T)": 10.19}, "Hartree–Fock_orbitals_[binding_eV,kinetic_eV,electrons]": [[11.5, 32.1, 2, "moved to the ionisation energy"], [12.9, 24.0, 8], [13.4, 20.8, 6], [13.6, 17.0, 2], [13.6, 19.5, 2], [14.4, 20.1, 2], [14.5, 25.6, 2], [15.3, 20.9, 2], [15.6, 22.2, 4], [18.1, 17.4, 2], [19.7, 16.0, 2], [20.7, 15.3, 2], [29.8, 14.6, 4], [30.2, 22.2, 2], [31.2, 36.4, 2], [423.6, 601.9, 2]], "BEB_cross_section_Å²": {"12 eV": 0.256, "15 eV": 2.02, "20 eV": 7.32, "30 eV": 14.7, "50 eV": 20.3, "70 eV": 21.2, "100 eV": 20.3, "200 eV": 15.6, "500 eV": 8.87, "1000 eV": 5.31}, "its_peak": {"eV": 69, "Å²": 21.2}, "BEB_rate_coefficient_for_Maxwellian_electrons_m³_per_s": {"kT = 2 eV": {"value": 3e-16, "with_the_methods'_highest_and_lowest_ionisation_energies": [2.9e-16, 3.3e-16]}, "kT = 3 eV": {"value": 3.1e-15, "with_the_methods'_highest_and_lowest_ionisation_energies": [3.1e-15, 3.3e-15]}, "kT = 5 eV": {"value": 2.5e-14, "with_the_methods'_highest_and_lowest_ionisation_energies": [2.4e-14, 2.5e-14]}, "kT = 10 eV": {"value": 1.4e-13, "with_the_methods'_highest_and_lowest_ionisation_energies": [1.4e-13, 1.4e-13]}}, "on_G₀W₀'s_levels": {"G₀W₀_levels_[binding_eV,kinetic_eV,electrons,make-up]": [[10.5, 33.5, 2, "58% N 2p, 31% H 1s"], [12.1, 24.3, 8, "76% Cl 3p"], [12.6, 21.3, 6, "67% Cl 3p"], [12.8, 19.3, 2, "53% Cl 3p, 25% H 1s"], [12.9, 16.6, 2, "44% H 1s, 28% Si 3p"], [13.5, 27.1, 2, "43% Cl 3p, 27% N 2p"], [13.6, 19.8, 2, "36% Cl 3p, 24% Si 3p"], [14.3, 21.3, 4, "43% Cl 3p"], [14.6, 21.4, 2, "27% Cl 3p, 25% N 2p"], [16.9, 17.9, 2, "26% H 1s, 26% Cl 3p"], [18.1, 16.4, 2, "23% N 2p"], [18.9, 14.8, 2, "40% Si 3s, 28% H 1s"], [25.2, 14.7, 4, "88% Cl 3s"], [25.6, 30.8, 2, "43% Cl 3s, 32% N 2s"], [26.4, 27.3, 2, "38% Cl 3s, 30% N 2s"], [392.4, 601.4, 2, "100% N 1s", "DFT's"]], "BEB_cross_section_Å²": {"12 eV": 0.17, "15 eV": 3.01, "20 eV": 9.08, "30 eV": 17.1, "50 eV": 22.9, "70 eV": 23.6, "100 eV": 22.4, "200 eV": 17.0, "500 eV": 9.63, "1000 eV": 5.74}, "its_peak": {"eV": 66, "Å²": 23.7}, "BEB_rate_coefficient_for_Maxwellian_electrons_m³_per_s": {"kT = 2 eV": 3.9e-16, "kT = 3 eV": 4e-15, "kT = 5 eV": 3e-14, "kT = 10 eV": 1.7e-13}, "agreement": "Its first level, at 10.52 eV, is 5% above ωB97M-V's vertical ionisation energy. Its peak is 12% above that on Hartree–Fock's levels, and its rate at kT = 3 eV is 29% above theirs."}, "in_ωB97M-V": {"dipole_moment_D": 1.53, "mean_polarisability_Å³": 20.2}, "atoms_in_ωB97X-D3(BJ)_Å": "Sn 0.000 0.000 0.000; Cl -2.159 0.276 0.692; Cl 1.225 -0.665 1.810; Cl 0.809 1.995 -0.769; Si -0.447 -2.907 -1.175; N 0.130 -1.300 -1.479; Si 0.812 -0.862 -3.015; H -0.940 -2.922 0.228; H -1.555 -3.261 -2.097; H 0.640 -3.905 -1.331; H 2.220 -0.417 -2.872; H 0.031 0.219 -3.666; H 0.757 -2.092 -3.848", "run_times": ["ωB97X-D3(BJ) relaxations of a neutral species, with its vibrations, and its single points in four functionals and with spin–orbit coupling, and its ions at that structure, its Hartree–Fock orbitals and its dipole in small fields, in PySCF (13 atoms): 930 s on 8 vCPUs (AMD EPYC).", "ωB97X-D3(BJ) single points of a neutral and its cation, with the neutral's Hartree–Fock orbitals and G0W0 levels, in PySCF (13 atoms): 231 s on 8 vCPUs (AMD EPYC)."]}